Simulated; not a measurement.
{"material": "amorphous Ta₅₉Al₄₁ oxide", "nominal_atomic_percent": {"Al": 13.27, "O": 67.64, "Ta": 19.09}, "how_its_cells_were_made": "The learned potential PET-MAD-S 1.6 cooled 6 melts of about 99 atoms (starting temperature 3800 to 4400 K) at 85 to 97 K/ps, with its pressure corrected to DFT's, to 45% of their starting temperature, and then to 300 K in a few ps. VASP, in r²SCAN+rVV10 without spin, then relaxed each glass's atoms and volume at 0 K. Springs kept the hot anions from pairing. So fast a quench leaves more disorder than a real glass has, and the composition may really crystallise or unmix.", "cell": "Number 3 of 6. One cell's values scatter about the glass's.", "atoms_in_the_cell": {"Al": 13, "O": 67, "Ta": 19}, "structure": {"method": "A learned potential's quench, last relaxed in r²SCAN+rVV10 by our DFT code.", "cubic_cell_side_angstrom": 10.863, "positions_angstrom": {"Al": [[8.34, 9.26, 2.6], [10.66, 6.35, 10.19], [6.66, 9.77, 4.71], [6.99, 1.32, 1.44], [5.07, 8.33, 2.61], [8.66, 5.83, 8.4], [1.98, 3.86, 3.94], [8.58, 6.91, 1.13], [7.86, 4.49, 5.45], [0.12, 10.67, 9.53], [0.08, 8.23, 7.85], [4.54, 8.21, 6.26], [6.89, 6.96, 6.56]], "O": [[8.22, 5.75, 6.61], [6.01, 7.85, 10.11], [3.36, 8.99, 9.72], [4.01, 9.09, 3.81], [6.19, 8.36, 5.63], [10.17, 5.96, 1.35], [5.3, 7.15, 7.47], [7.31, 5.73, 1.31], [6.8, 3.06, 5.6], [6.93, 10.02, 9.34], [7.79, 7.62, 8.04], [1.13, 0.63, 2.48], [8.55, 1.79, 0.31], [2.27, 1.16, 7.3], [2.6, 2.92, 2.58], [0.23, 4.21, 3.68], [3.67, 9.54, 6.92], [10.13, 9.86, 2.9], [2.6, 5.53, 3.79], [10.36, 6.61, 8.39], [0.9, 4.98, 10.17], [1.34, 9.71, 4.67], [4.84, 5.05, 10.7], [3.54, 0.71, 1.94], [1.11, 9.71, 8.36], [10.13, 8.78, 6.37], [10.27, 0.78, 5.58], [4.46, 8.76, 1.03], [9.53, 2.06, 3.19], [9.73, 9.33, 8.98], [8.17, 0.14, 2.06], [8.82, 6.69, 10.21], [3.49, 0.8, 4.5], [3.01, 3.09, 0.08], [8.49, 4.95, 3.86], [8.85, 7.45, 2.89], [6.81, 5.27, 8.77], [8.2, 8.63, 0.77], [3.7, 6.93, 5.39], [5.09, 3.99, 2.98], [6.45, 2.99, 0.9], [5.88, 0.23, 0.6], [0.78, 7.82, 10.48], [4.5, 0.25, 9.11], [6.08, 5.63, 5.34], [1.8, 4.76, 6.22], [10.4, 10.51, 0.29], [9.3, 3.45, 5.91], [3.53, 5.95, 8.81], [6.54, 9.13, 3.03], [5.07, 6.53, 2.78], [7.43, 1.9, 8.27], [9.18, 4.16, 9.08], [0.25, 2.22, 0.84], [2.82, 6.32, 0.57], [8.37, 9.75, 4.55], [1.87, 0.5, 10.19], [4.58, 2.46, 7.13], [1.53, 7.52, 6.99], [10.27, 1.32, 8.87], [1.41, 2.56, 5.17], [2.02, 8.96, 1.98], [6.23, 0.25, 5.78], [3.73, 3.53, 4.9], [5.97, 1.47, 2.98], [0.22, 6.82, 4.48], [2.51, 3.61, 8.4]], "Ta": [[5.39, 6.33, 9.19], [2.87, 10.51, 8.28], [10.35, 2.54, 4.76], [2.73, 2.91, 6.73], [1.77, 6.46, 5.56], [2.47, 8.11, 0.37], [10.04, 0.69, 1.75], [2.68, 4.74, 10.04], [6.27, 1.8, 6.77], [2.55, 10.25, 3.37], [9.97, 5.86, 3.25], [5.25, 9.83, 10.35], [10.25, 9.9, 4.94], [4.55, 5.43, 4.24], [5.88, 4.64, 1.33], [4.24, 2.0, 3.29], [8.89, 2.38, 9.42], [2.02, 1.67, 0.88], [8.14, 8.63, 9.62]]}}, "density": {"method": "The volume that VASP's r²SCAN+rVV10 gave after the learned potential's quench.", "known_error": "It was 4% from the measured density (root mean square) in 45 oxide glasses and dense films.", "g_per_cm3": 6.3}, "thermal_conductivity": {"method": "Calculated by the harmonic theory of Allen and Feldman, in r²SCAN+rVV10 without spin, by our plane-wave PAW DFT code. That relaxed the cell's atoms again at its volume, to 0.003 eV/Å, and found its force constants by perturbation theory, at 500 eV and Γ. They were interpolated to 4×4×4 wavevectors, with the long-ranged forces of the Born charges. A mode's diffusivity sums its couplings to the others by the heat flux, and we gave that sum's delta function a Gaussian's standard deviation of 1.3 meV, which is four spacings of the lower half of the modes. The modes have Bose–Einstein statistics, and the structure is frozen at every temperature. Anharmonicity, the long free paths of sound waves, any electrons' heat and a film's interfaces are left out.", "known_error": "It usually reads low, and it failed its check on films. For about 55 bulk oxide glasses at room temperature, it gave a median 0.8 of the measured value, and 0.65 to 1.1 for eight in ten. About a quarter of those were measured as diffusivities, which we multiplied by our own heat capacities. For 19 oxide and nitride films the median was 0.8 too, but that range was 0.5 to 1.6, and it predicted the changes between one laboratory's films no better than assuming none. In–Zn and In–Ga–Zn oxides read 0.45 to 0.75, and no oxide of Hf or Zr could be checked. Other temperatures are nearly unchecked, and the cold values can be much lower still, as Si₃N₄'s was at 100 K.", "at_300_k_w_per_m_k": 0.757, "along_x_y_and_z_at_300_k_w_per_m_k": [0.806, 0.769, 0.697], "by_temperature_w_per_m_k": {"100 K": 0.358, "150 K": 0.505, "200 K": 0.614, "250 K": 0.696, "300 K": 0.757, "400 K": 0.839, "500 K": 0.888, "600 K": 0.919}}, "dielectric_response": {"method": "Perturbation theory in r²SCAN+rVV10 by our DFT code, on a shifted 2×2×2 mesh, with the ions' part from the harmonic modes at Γ. One soft mode can dominate that part in a cell.", "known_error": "These weren't themselves checked against measurements. In 356 oxide cells both constants were a median 2% above those of a method in VASP, whose static constant erred by about 25% against measured oxides. That one was 1.6 to 1.8 times too high for five of nine films with much La or Zr, and only 0.4 to 0.6 of the four highest measured constants, those of Nb₂O₅, SrTa₂O₆, LaLuO₃ and a bismuth borate.", "electronic_dielectric_constant": 3.61, "static_dielectric_constant": 12.0, "mean_born_charges_e": {"Al": 3.33, "O": -2.14, "Ta": 5.27}}, "run_times": ["r²SCAN+rVV10 relaxation, perturbation theory with a field and Allen–Feldman sums in our DFT code (99 atoms): 506 s on 16 vCPUs (AMD EPYC)."]}